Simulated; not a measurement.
{"property": "adsorption energy", "adsorbate": "Ru(EtCp)2", "adsorbate_name": "bis(ethylcyclopentadienyl)ruthenium", "adsorbate_formula": "C14H18Ru", "surface": "bare β-Ga₂O₃(010)", "series": ["Adsorption of compounds of Ru on bare β-Ga₂O₃(010), changing the ligands", "Adsorption of Ru(EtCp)2 on bare oxides, changing the oxide", "Adsorption of Ru(EtCp)2 on β-Ga₂O₃(010), changing how the surface is ended"], "definition": "The energy of the slab with one adsorbate, less those of the relaxed clean slab and the free adsorbate, so that a negative one means binding. It has no zero-point, thermal or spin–orbit term.", "method": "Plane-wave PAW DFT, with a dipole correction and Gaussian smearing of 0.01 eV, extrapolated to none. r²SCAN+rVV10 relaxed the slabs at a cutoff of 570 eV with the Γ point. rev-vdW-DF2, RPBE-D3, HSE06-D3 and ωB97M-V are self-consistent single points on those structures, at 510 eV (570 for ωB97M-V). D3 is the dftd3 library's, with zero damping for RPBE and Becke–Johnson damping for HSE06. The free adsorbate is in a box, at Γ, relaxed from a conformer that the learned potential OrbMol chose. The DFT code's cutoffs are the middle of a smooth edge, and its single points have its search for lower electronic states. The slab's runs have no spin, and that with the adsorbate was tested for a magnetic state.", "slab": "The slab was cut from the bulk crystal, with 6 planes, of which the lowest 2 are held. Its back is bare and relaxed. Its cell has 48 Ga and 72 O, and one adsorbate on one side, which is 0.73 per nm².", "search": "The learned potential PET-MAD with D3 and another learned potential proposed poses from 240 starts and 48 further moves. DFT took a few steps in 14 trials, and went on to relax 5. The search was for the whole molecule, and didn't look for its reactions, whose products may lie much lower. A further search with PET-MAD, from 80 more starts, let the molecule's ligands slip on its metal, and DFT's trials include its best whole poses. Starts were put in contact, so a barrier may lie between the gas and a structure here.", "known_errors": "Against 25 measured energies of small molecules on bare MgO, TiO₂ and ZnO, r²SCAN+rVV10 passed our check. It missed them by 0.12 eV on average (20% of their mean), always binding too strongly, and changes between like cases by 0.08 eV (23%). The other methods' errors in the energies were 9% in rev-vdW-DF2, 17% in RPBE-D3, 24% in HSE06-D3 and 19% in ωB97M-V. None of those adsorbates had Ru, so this case counts as unchecked. In 76 adsorptions of molecules on silicon and, less often, its oxide and nitride, mostly weak ones, the mean differences from our values corrected to CCSD(T) were 8% (0.05 eV) for r²SCAN+rVV10, 10% for rev-vdW-DF2, 12% for ωB97M-V, 15% for RPBE-D3 and 17% for HSE06-D3. In 70 random cases, two searches that were at least as thorough as this one differed by over 0.05 eV in five (by up to 1.2 eV, or about 50%), and in a sixth only one of them found a minimum with the molecule whole. So a lower structure is missed in a few per cent or more. In 25 cases, 1.3 to 2 times the area moved the energy by 0.02 eV on average (1%), and 0.19 at most. In 27 cases on nine crystalline faces, a slab half as thick again moved it by 0.01 eV on average (1%) and 0.08 at most, but on rutile TiO₂(110) the thickness moved it by up to 0.3 eV (12%).", "notes": ["The energies here count from a higher, metastable form.", "Relaxed again without the slab, the molecule ended 0.01 eV below its first form in r²SCAN+rVV10, and the energies count from that lower one, which needn't be the lower in the other functionals."], "adsorption_energy_eV": {"r²SCAN+rVV10": -1.67, "rev-vdW-DF2": -1.31, "RPBE-D3": -1.2, "HSE06-D3": -1.63, "ωB97M-V": -1.6}, "agreement": "The 5 functionals agree on the sign. They span 0.47 eV, or 28% of r²SCAN+rVV10's value.", "log10_of_the_desorption_rate_per_s": {"about": "Only an estimate, which takes the binding energy for the barrier. Its prefactor of 1e16 per second is assumed, and could be off by two or three powers of ten. Each 0.1 eV of error in the energy is about another, and r²SCAN+rVV10 mostly binds too strongly, so the true rate is probably higher, and may lie outside the range. A reaction may come first.", "150 °C": {"r²SCAN+rVV10": -4, "range_over_the_functionals": [-4, 2]}, "300 °C": {"r²SCAN+rVV10": 1, "range_over_the_functionals": [1, 5]}}, "in_r²SCAN+rVV10": {"geometry": {"about": "A bond here is a distance within 0.4 Å of the sum of two covalent radii, or 0.3 Å with H.", "binding": "1 of its C is bonded to 1 Ga of the surface.", "bonds_to_the_surface": {"adsorbate C (which had bonds to 2 C, 1 H and 1 Ru) to surface Ga (which had bonds to 3 O)": {"ang": [2.21], "bond_index_ICOBI": [0.31]}}, "height_of_its_lowest_C_over_the_outermost_O_ang": 1.8, "its_most_changed_bonds_free_and_adsorbed_ang": {"C–C": [[1.433, 1.472], [1.429, 1.464], [1.428, 1.416], [1.432, 1.426]], "Ru–C": [[2.176, 2.143], [2.186, 2.21], [2.179, 2.2], [2.186, 2.166]], "C–H": [[1.079, 1.098], [1.091, 1.103], [1.091, 1.094], [1.097, 1.094]]}, "largest_move_in_the_slab_but_for_H_ang": {"Ga": 0.36}, "shortest_distance_to_its_periodic_images_ang": 5.3}, "parts_of_the_energy_eV": {"straining_the_slab": 0.38, "straining_the_adsorbate": 0.26, "between_its_periodic_images_without_the_slab": -0.01, "joining_the_two_in_those_shapes": -2.3}, "rVV10's_term_within_the_whole_eV": -0.74, "bader_charges_e": {"net_on_the_adsorbate's_atoms": 0.19, "at_its_closest_bonds_before_and_after": {"adsorbate C (which had bonds to 2 C, 1 H and 1 Ru)": [-0.12, -0.39], "surface Ga (which had bonds to 3 O)": [1.85, 1.85]}}, "dipole_of_the_free_adsorbate_debye": 0.41, "shift_of_the_vacuum_level_on_adsorption_eV": -1.36, "other_relaxed_structures": [{"binding": "1 of its C is bonded to 1 Ga of the surface.", "closest_bonds": ["adsorbate C (which had bonds to 2 C, 1 H and 1 Ru) to surface Ga (which had bonds to 3 O), 2.25 Å"], "energy_from_the_same_zero_eV": -1.63}, {"binding": "Its Ru is bonded to 1 Ga of the surface; 1 of its C is bonded to 1 Ga of the surface.", "closest_bonds": ["adsorbate Ru (which had bonds to 10 C) to surface Ga (which had bonds to 3 O), 2.97 Å", "adsorbate C (which had bonds to 2 C, 1 H and 1 Ru) to surface Ga (which had bonds to 3 O), 2.30 Å"], "energy_from_the_same_zero_eV": -1.61}, {"binding": "Its Ru is bonded to 1 Ga of the surface.", "closest_bonds": ["adsorbate Ru (which had bonds to 10 C) to surface Ga (which had bonds to 3 O), 2.92 Å"], "energy_from_the_same_zero_eV": -1.55}], "structure": {"about": "In Å, from the slab's nearest atom, with z along the outward normal.", "cell_ang": [[11.595, 0.0, 0.0], [-2.913, 11.854, 0.0], [0.0, 0.0, 32.0]], "adsorbate": ["Ru 1.81 -1.55 3.89", "C 1.65 -3.69 3.48", "C 0.68 -2.97 2.72", "C -0.80 -3.20 2.79", "C -1.65 -2.11 2.16", "C 1.42 -2.09 1.80", "C 2.83 -2.24 2.14", "C 2.96 -3.25 3.12", "H 1.42 -4.45 4.21", "H -1.03 -4.14 2.28", "H -1.07 -3.32 3.85", "H -1.30 -1.11 2.43", "H -2.70 -2.20 2.42", "H -1.58 -2.27 1.07", "H 0.99 -1.23 1.28", "H 3.67 -1.74 1.68", "H 3.89 -3.63 3.51", "C 2.57 0.37 4.63", "C 1.16 0.50 4.42", "C 0.47 1.49 3.54", "C 1.36 2.12 2.48", "C 0.51 -0.46 5.27", "C 1.51 -1.17 6.00", "C 2.79 -0.65 5.60", "H 3.33 0.94 4.13", "H -0.39 1.01 3.07", "H 0.05 2.28 4.19", "H 1.79 1.32 1.87", "H 2.17 2.70 2.92", "H 0.79 2.79 1.83", "H -0.55 -0.61 5.34", "H 1.34 -1.95 6.73", "H 3.75 -0.98 5.98"], "nearest_atoms_of_the_slab": ["O 0.00 0.00 0.00", "Ga -1.60 -0.61 -0.32", "Ga 1.29 -3.26 -0.08", "O 2.66 0.27 -0.02", "O -0.18 3.99 0.00", "O -0.28 -4.07 -0.05", "Ga 4.21 -0.53 -0.42", "Ga 2.73 2.12 -0.39", "O -1.70 -1.97 -1.54", "O -2.99 -4.34 0.03", "O 2.71 3.85 0.00", "O 1.36 -2.06 -1.51", "Ga 1.14 -0.14 -1.48", "Ga -1.42 -3.92 -1.47", "O 2.78 -4.32 -0.08", "O -3.13 0.27 0.00", "O 5.83 -0.10 0.02", "O 4.05 -1.94 -1.57", "O 5.42 -3.96 0.02", "Ga -0.19 2.94 -1.48", "Ga -4.54 -3.53 -0.38", "O 1.34 1.85 -1.67", "Ga 4.27 -3.90 -1.44", "Ga -0.25 5.72 -0.43", "O -4.38 -2.12 -1.55"]}}, "orbital_levels_from_the_vacuum_eV": {"about": "A thin slab's edges differ from a thick crystal's, and may be those of either face. An empty level within 1.2 eV of the vacuum is left out.", "r²SCAN+rVV10": {"clean_slab_over_the_whole_zone": {"highest_filled": -6.41, "lowest_empty": -4.49}, "free_adsorbate": {"highest_filled": -4.71}, "with_the_adsorbate_on_the_mesh": {"highest_filled": -5.06, "lowest_empty": -3.09, "shares_of_those_on_the_adsorbate": [0.0, 0.03]}}, "HSE06": {"clean_slab_over_the_whole_zone": {"highest_filled": -7.19, "lowest_empty": -4.08}, "free_adsorbate": {"highest_filled": -5.49}, "with_the_adsorbate_on_the_mesh": {"highest_filled": -5.88, "lowest_empty": -2.73, "shares_of_those_on_the_adsorbate": [0.0, 0.03]}}}, "runs_below": "They are those on the slab with its adsorbate, and any that ran out of memory. The references' had like inputs, and are left out with their warnings. The first steps were stopped after six on purpose, which the DFT code can call a failure.", "run_times": ["run in the DFT code that needed more memory, 8 runs: 72 to 1,312 s each on 8 vCPUs (AMD EPYC, Intel Xeon).", "relaxations with a learned potential, and not DFT (153 atoms): 44 s on one shared H100.", "search for poses with the learned potential PET-MAD-S 1.6.0 and D3, 2 runs (153 atoms): 1,498 to 2,166 s each on 16 vCPUs (AMD EPYC, Intel Xeon).", "r²SCAN+rVV10 first steps from several poses in the DFT code, 4 runs (153 atoms): 449 to 2,173 s each on 8 vCPUs (AMD EPYC, Intel Xeon).", "r²SCAN+rVV10 relaxation, 5 runs (153 atoms): 153 to 1,086 s each on 8 vCPUs (AMD EPYC, Intel Xeon).", "r²SCAN+rVV10 single point, 4 runs (153 atoms): 241 to 595 s each on 16 vCPUs (AMD EPYC, Intel Xeon).", "rev-vdW-DF2 and RPBE single points (153 atoms): 73 s on 8 vCPUs (Intel Xeon).", "HSE06 single point (153 atoms): 808 s on 8 vCPUs (Intel Xeon).", "ωB97M-V single point (153 atoms): 3,462 s on 16 vCPUs (Intel Xeon)."]}